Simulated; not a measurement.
{"material": "amorphous Y₀.₉Nb₀.₁O₀.₉₇N₀.₄₂ on GaN", "family": "amorphous insulators on GaN and silicon carbide", "design": {"channel": "GaN", "host": "Y", "guest": "Nb", "share": 0.1, "nitrogen": 0.3}, "what": "one periodic stack of amorphous Y₀.₉Nb₀.₁O₀.₉₇N₀.₄₂ and GaN(0001), with two interfaces", "formula": "Ga120Nb4Y38H18N140O46", "method": "Quenched from the melt with the learned potential PET-MAD, and partly relaxed in r²SCAN with the channel's inner planes held. The barriers use this stack's line-up, HSE06 edges for the channel, and dielectric-dependent PBE0 edges for the vibrating glass. The channel is two mirrored halves, whose backs are capped with hydrogen and face each other across a gap.", "check_against_measurements": {"summary": "Barriers for holes were compared with 18 photoemission values from three groups, mostly of simple oxides on GaN. A change of insulator within one group's values was 0.63 eV off, against 1.03 eV for predicting no change, but among the metal oxides alone it was hardly better than predicting no change. Barriers for electrons failed the same check (1.6 eV off, no better than no change), and oxynitrides, the interface's own dipole and the other properties are unchecked.", "properties": {"barrier for holes": {"bar": "missed, with an error in a change of 0.63 eV, where 0.5 was allowed and predicting no change gives 1.03", "least_change_taken_as_resolved": "0.65 eV"}}, "failed": {"barrier for electrons": "an error in a change of 1.63 eV, against a bar of 0.50 and 1.60 for predicting no change"}}, "known_limit": "Against 12 measured cases on GaN and SiC, ten of this method's conduction edges were within about 0.8 eV, as often high as low. MgO's was about 3 eV too low, and that of an oxide of Al and Ti 1.5 eV too high. So a change in the barrier for electrons between insulators was no better than predicting none.", "caveats": ["By our own rule, a cell is partly crystallised if its cations' strongest Bragg peak is over half a perfect crystal's. Glassy ones have 0.15 to 0.4 of it, and some lie between.", "The hybrid's gaps of these glasses can miss those of real films by about 2 eV either way. Silica's is 9.9 eV against a measured 8.9 (Afanas'ev and Stesmans, 2000), and MgO's barriers on GaN are 2.3 eV for holes and 0.1 for electrons, against a measured 1.2 and 2.8 (Supardan and colleagues, 2019)."], "quench_ps": 13.8, "partly_crystallised": false, "strongest_bragg_peak_of_the_cations": 0.216, "barriers_ev": {"electrons": 0.581, "holes": 0.233}, "r2scan_gap_at_one_k_point_ev": 0.61, "largest_force_left_ev_angstrom": 0.49, "structure_from_learned_potential": {"lattice_angstrom": [[9.567, 5.524, 0.0], [-9.567, 5.524, 0.0], [0.0, 0.0, 47.524]], "sites_fractional": [["Ga", 0.9991, 0.5038, 0.5899], ["Ga", 0.1711, 0.8362, 0.5828], ["Ga", 0.9945, 0.9927, 0.5887], ["Ga", 0.1731, 0.348, 0.5895], ["Ga", 0.3367, 0.6694, 0.5951], ["Ga", 0.3321, 0.1666, 0.5867], ["Ga", 0.5047, 0.5007, 0.5909], ["Ga", 0.6611, 0.8321, 0.5927], ["Ga", 0.5023, 0.0034, 0.5899], ["Ga", 0.6688, 0.334, 0.5936], ["Ga", 0.8347, 0.6676, 0.5938], ["Ga", 0.8424, 0.1694, 0.5895], ["N", 0.1707, 0.6679, 0.5775], ["N", 0.3361, 0.0014, 0.5744], ["N", 0.1609, 0.1689, 0.5772], ["N", 0.3422, 0.5099, 0.577], ["N", 0.4972, 0.8331, 0.5778], ["N", 0.5025, 0.3335, 0.5767], ["N", 0.6716, 0.6711, 0.5784], ["N", 0.8294, 0.9959, 0.5768], ["N", 0.6725, 0.1691, 0.5775], ["N", 0.8324, 0.5029, 0.5778], ["N", 0.0001, 0.8293, 0.5765], ["N", 0.004, 0.3409, 0.5762], ["Ga", 0.1679, 0.6646, 0.5355], ["Ga", 0.3354, 0.0012, 0.5338], ["Ga", 0.1653, 0.1674, 0.5357], ["Ga", 0.3354, 0.5023, 0.5361], ["Ga", 0.4994, 0.8324, 0.5367], ["Ga", 0.5019, 0.3347, 0.5359], ["Ga", 0.6677, 0.6679, 0.5368], ["Ga", 0.8313, 0.9989, 0.5358], ["Ga", 0.6676, 0.1678, 0.5363], ["Ga", 0.8324, 0.5003, 0.5366], ["Ga", 0.9977, 0.8319, 0.5349], ["Ga", 0.0004, 0.3341, 0.5354], ["N", 0.0, 0.5, 0.5223], ["N", 0.1667, 0.8333, 0.5223], ["N", 0.0, 0.0, 0.5223], ["N", 0.1667, 0.3333, 0.5223], ["N", 0.3333, 0.6667, 0.5223], ["N", 0.3333, 0.1667, 0.5223], ["N", 0.5, 0.5, 0.5223], ["N", 0.6667, 0.8333, 0.5223], ["N", 0.5, 0.0, 0.5223], ["N", 0.6667, 0.3333, 0.5223], ["N", 0.8333, 0.6667, 0.5223], ["N", 0.8333, 0.1667, 0.5223], ["Ga", 0.0, 0.5, 0.4811], ["Ga", 0.1667, 0.8333, 0.4811], ["Ga", 0.0, 0.0, 0.4811], ["Ga", 0.1667, 0.3333, 0.4811], ["Ga", 0.3333, 0.6667, 0.4811], ["Ga", 0.3333, 0.1667, 0.4811], ["Ga", 0.5, 0.5, 0.4811], ["Ga", 0.6667, 0.8333, 0.4811], ["Ga", 0.5, 0.0, 0.4811], ["Ga", 0.6667, 0.3333, 0.4811], ["Ga", 0.8333, 0.6667, 0.4811], ["Ga", 0.8333, 0.1667, 0.4811], ["N", 0.1667, 0.6667, 0.4676], ["N", 0.3333, 1.0, 0.4676], ["N", 0.1667, 0.1667, 0.4676], ["N", 0.3333, 0.5, 0.4676], ["N", 0.5, 0.8333, 0.4676], ["N", 0.5, 0.3333, 0.4676], ["N", 0.6667, 0.6667, 0.4676], ["N", 0.8333, 1.0, 0.4676], ["N", 0.6667, 0.1667, 0.4676], ["N", 0.8333, 0.5, 0.4676], ["N", 0.0, 0.8333, 0.4676], ["N", 1.0, 0.3333, 0.4676], ["Ga", 0.1667, 0.6667, 0.4264], ["Ga", 0.3333, 1.0, 0.4264], ["Ga", 0.1667, 0.1667, 0.4264], ["Ga", 0.3333, 0.5, 0.4264], ["Ga", 0.5, 0.8333, 0.4264], ["Ga", 0.5, 0.3333, 0.4264], ["Ga", 0.6667, 0.6667, 0.4264], ["Ga", 0.8333, 1.0, 0.4264], ["Ga", 0.6667, 0.1667, 0.4264], ["Ga", 0.8333, 0.5, 0.4264], ["Ga", 0.0, 0.8333, 0.4264], ["Ga", 1.0, 0.3333, 0.4264], ["N", 0.0, 0.5, 0.413], ["N", 0.1667, 0.8333, 0.413], ["N", 0.0, 0.0, 0.413], ["N", 0.1667, 0.3333, 0.413], ["N", 0.3333, 0.6667, 0.413], ["N", 0.3333, 0.1667, 0.413], ["N", 0.5, 0.5, 0.413], ["N", 0.6667, 0.8333, 0.413], ["N", 0.5, 0.0, 0.413], ["N", 0.6667, 0.3333, 0.413], ["N", 0.8333, 0.6667, 0.413], ["N", 0.8333, 0.1667, 0.413], ["Ga", 0.0, 0.5, 0.3718], ["Ga", 0.1667, 0.8333, 0.3718], ["Ga", 0.0, 0.0, 0.3718], ["Ga", 0.1667, 0.3333, 0.3718], ["Ga", 0.3333, 0.6667, 0.3718], ["Ga", 0.3333, 0.1667, 0.3718], ["Ga", 0.5, 0.5, 0.3718], ["Ga", 0.6667, 0.8333, 0.3718], ["Ga", 0.5, 0.0, 0.3718], ["Ga", 0.6667, 0.3333, 0.3718], ["Ga", 0.8333, 0.6667, 0.3718], ["Ga", 0.8333, 0.1667, 0.3718], ["N", 0.1667, 0.6667, 0.3583], ["N", 0.3333, 1.0, 0.3583], ["N", 0.1667, 0.1667, 0.3583], ["N", 0.3333, 0.5, 0.3583], ["N", 0.5, 0.8333, 0.3583], ["N", 0.5, 0.3333, 0.3583], ["N", 0.6667, 0.6667, 0.3583], ["N", 0.8333, 1.0, 0.3583], ["N", 0.6667, 0.1667, 0.3583], ["N", 0.8333, 0.5, 0.3583], ["N", 0.0, 0.8333, 0.3583], ["N", 1.0, 0.3333, 0.3583], ["H", 0.3333, 1.0, 0.3369], ["H", 0.1667, 0.1667, 0.3369], ["H", 0.3333, 0.5, 0.3369], ["H", 0.5, 0.8333, 0.3369], ["H", 0.6667, 0.6667, 0.3369], ["H", 0.6667, 0.1667, 0.3369], ["H", 0.8333, 0.5, 0.3369], ["H", 0.0, 0.8333, 0.3369], ["H", 1.0, 0.3333, 0.3369], ["Ga", 0.0017, 0.5004, 0.0015], ["Ga", 0.1588, 0.8267, 0.9986], ["Ga", 0.0013, 0.0025, 0.0067], ["Ga", 0.1687, 0.3456, 0.9977], ["Ga", 0.3426, 0.6877, 0.9995], ["Ga", 0.3373, 0.1668, 0.997], ["Ga", 0.4966, 0.5074, 0.9978], ["Ga", 0.6718, 0.8351, 0.0019], ["Ga", 0.5101, 0.0064, 0.9977], ["Ga", 0.6689, 0.3366, 0.0101], ["Ga", 0.8229, 0.6535, 0.9996], ["Ga", 0.8242, 0.17, 0.9973], ["N", 0.1662, 0.6684, 0.0139], ["N", 0.3333, 0.998, 0.0104], ["N", 0.1715, 0.1731, 0.0104], ["N", 0.3337, 0.5091, 0.0122], ["N", 0.5142, 0.8467, 0.0149], ["N", 0.4991, 0.3386, 0.0114], ["N", 0.6647, 0.6653, 0.0136], ["N", 0.8358, 0.0075, 0.0125], ["N", 0.6666, 0.1687, 0.0157], ["N", 0.8374, 0.5024, 0.016], ["N", 0.9918, 0.8284, 0.0123], ["N", 0.9969, 0.3289, 0.0123], ["Ga", 0.1674, 0.667, 0.0548], ["Ga", 0.3341, 0.9992, 0.0535], ["Ga", 0.1692, 0.1699, 0.0547], ["Ga", 0.3335, 0.5019, 0.054], ["Ga", 0.5011, 0.8348, 0.0553], ["Ga", 0.4974, 0.3343, 0.0553], ["Ga", 0.6661, 0.6662, 0.0549], ["Ga", 0.8317, 0.0012, 0.0553], ["Ga", 0.6665, 0.1637, 0.0564], ["Ga", 0.8363, 0.5024, 0.0569], ["Ga", 0.9994, 0.8309, 0.0551], ["Ga", 0.9993, 0.3321, 0.0542], ["N", 0.0, 0.5, 0.0681], ["N", 0.1667, 0.8333, 0.0681], ["N", 0.0, 0.0, 0.0681], ["N", 0.1667, 0.3333, 0.0681], ["N", 0.3333, 0.6667, 0.0681], ["N", 0.3333, 0.1667, 0.0681], ["N", 0.5, 0.5, 0.0681], ["N", 0.6667, 0.8333, 0.0681], ["N", 0.5, 0.0, 0.0681], ["N", 0.6667, 0.3333, 0.0681], ["N", 0.8333, 0.6667, 0.0681], ["N", 0.8333, 0.1667, 0.0681], ["Ga", 0.0, 0.5, 0.1093], ["Ga", 0.1667, 0.8333, 0.1093], ["Ga", 0.0, 0.0, 0.1093], ["Ga", 0.1667, 0.3333, 0.1093], ["Ga", 0.3333, 0.6667, 0.1093], ["Ga", 0.3333, 0.1667, 0.1093], ["Ga", 0.5, 0.5, 0.1093], ["Ga", 0.6667, 0.8333, 0.1093], ["Ga", 0.5, 0.0, 0.1093], ["Ga", 0.6667, 0.3333, 0.1093], ["Ga", 0.8333, 0.6667, 0.1093], ["Ga", 0.8333, 0.1667, 0.1093], ["N", 0.1667, 0.6667, 0.1228], ["N", 0.3333, 1.0, 0.1228], ["N", 0.1667, 0.1667, 0.1228], ["N", 0.3333, 0.5, 0.1228], ["N", 0.5, 0.8333, 0.1228], ["N", 0.5, 0.3333, 0.1228], ["N", 0.6667, 0.6667, 0.1228], ["N", 0.8333, 1.0, 0.1228], ["N", 0.6667, 0.1667, 0.1228], ["N", 0.8333, 0.5, 0.1228], ["N", 0.0, 0.8333, 0.1228], ["N", 1.0, 0.3333, 0.1228], ["Ga", 0.1667, 0.6667, 0.164], ["Ga", 0.3333, 1.0, 0.164], ["Ga", 0.1667, 0.1667, 0.164], ["Ga", 0.3333, 0.5, 0.164], ["Ga", 0.5, 0.8333, 0.164], ["Ga", 0.5, 0.3333, 0.164], ["Ga", 0.6667, 0.6667, 0.164], ["Ga", 0.8333, 1.0, 0.164], ["Ga", 0.6667, 0.1667, 0.164], ["Ga", 0.8333, 0.5, 0.164], ["Ga", 0.0, 0.8333, 0.164], ["Ga", 1.0, 0.3333, 0.164], ["N", 0.0, 0.5, 0.1774], ["N", 0.1667, 0.8333, 0.1774], ["N", 0.0, 0.0, 0.1774], ["N", 0.1667, 0.3333, 0.1774], ["N", 0.3333, 0.6667, 0.1774], ["N", 0.3333, 0.1667, 0.1774], ["N", 0.5, 0.5, 0.1774], ["N", 0.6667, 0.8333, 0.1774], ["N", 0.5, 0.0, 0.1774], ["N", 0.6667, 0.3333, 0.1774], ["N", 0.8333, 0.6667, 0.1774], ["N", 0.8333, 0.1667, 0.1774], ["Ga", 0.0, 0.5, 0.2186], ["Ga", 0.1667, 0.8333, 0.2186], ["Ga", 0.0, 0.0, 0.2186], ["Ga", 0.1667, 0.3333, 0.2186], ["Ga", 0.3333, 0.6667, 0.2186], ["Ga", 0.3333, 0.1667, 0.2186], ["Ga", 0.5, 0.5, 0.2186], ["Ga", 0.6667, 0.8333, 0.2186], ["Ga", 0.5, 0.0, 0.2186], ["Ga", 0.6667, 0.3333, 0.2186], ["Ga", 0.8333, 0.6667, 0.2186], ["Ga", 0.8333, 0.1667, 0.2186], ["N", 0.1667, 0.6667, 0.2321], ["N", 0.3333, 1.0, 0.2321], ["N", 0.1667, 0.1667, 0.2321], ["N", 0.3333, 0.5, 0.2321], ["N", 0.5, 0.8333, 0.2321], ["N", 0.5, 0.3333, 0.2321], ["N", 0.6667, 0.6667, 0.2321], ["N", 0.8333, 1.0, 0.2321], ["N", 0.6667, 0.1667, 0.2321], ["N", 0.8333, 0.5, 0.2321], ["N", 0.0, 0.8333, 0.2321], ["N", 1.0, 0.3333, 0.2321], ["H", 0.3333, 1.0, 0.2535], ["H", 0.1667, 0.1667, 0.2535], ["H", 0.3333, 0.5, 0.2535], ["H", 0.5, 0.8333, 0.2535], ["H", 0.6667, 0.6667, 0.2535], ["H", 0.6667, 0.1667, 0.2535], ["H", 0.8333, 0.5, 0.2535], ["H", 0.0, 0.8333, 0.2535], ["H", 1.0, 0.3333, 0.2535], ["Y", 0.641, 0.5511, 0.732], ["Y", 0.9573, 0.3325, 0.9335], ["O", 0.2689, 0.4151, 0.8989], ["Y", 0.4675, 0.173, 0.6518], ["O", 0.4353, 0.8539, 0.9108], ["O", 0.9847, 0.9636, 0.6273], ["O", 0.7218, 0.4252, 0.7493], ["O", 0.126, 0.8149, 0.9596], ["N", 0.8387, 0.1751, 0.7979], ["O", 0.1556, 0.2703, 0.7957], ["Y", 0.7686, 0.7754, 0.8717], ["Y", 0.1516, 0.171, 0.6413], ["O", 0.8466, 0.6546, 0.6997], ["N", 0.1701, 0.3381, 0.7388], ["Y", 0.9677, 0.1855, 0.7613], ["O", 0.4562, 0.4692, 0.804], ["Nb", 0.3048, 0.4059, 0.7706], ["Y", 0.4914, 0.8825, 0.6593], ["O", 0.3003, 0.1267, 0.624], ["N", 0.1165, 0.6808, 0.7452], ["O", 0.0052, 0.5133, 0.6293], ["O", 0.2066, 0.3723, 0.6279], ["Y", 0.4362, 0.6525, 0.8168], ["O", 0.5255, 0.5024, 0.6295], ["Y", 0.9783, 0.8231, 0.6659], ["Y", 0.3672, 0.1306, 0.7606], ["N", 0.9476, 0.3404, 0.8649], ["O", 0.9311, 0.9803, 0.8445], ["N", 0.4908, 0.881, 0.8169], ["Y", 0.1158, 0.0682, 0.8159], ["N", 0.7093, 0.0753, 0.6755], ["O", 0.9783, 0.4873, 0.9635], ["Y", 0.7022, 0.2546, 0.7766], ["N", 0.5314, 0.1146, 0.8664], ["O", 0.5207, 0.081, 0.7496], ["Y", 0.1937, 0.1871, 0.7091], ["O", 0.8447, 0.7301, 0.9135], ["N", 0.5912, 0.1043, 0.958], ["Y", 0.9696, 0.3817, 0.8194], ["O", 0.843, 0.2638, 0.7392], ["Nb", 0.6927, 0.6703, 0.9411], ["O", 0.3453, 0.7252, 0.6944], ["Y", 0.2319, 0.2469, 0.9301], ["O", 0.668, 0.7325, 0.8279], ["Y", 0.9212, 0.1272, 0.8762], ["Y", 0.4705, 0.4805, 0.8775], ["Y", 0.6087, 0.3175, 0.9422], ["N", 0.2073, 0.941, 0.7939], ["O", 0.5519, 0.554, 0.6898], ["Y", 0.4197, 0.044, 0.8216], ["O", 0.7942, 0.3968, 0.9139], ["O", 0.322, 0.2763, 0.6728], ["Nb", 0.151, 0.6232, 0.6567], ["O", 0.4238, 0.3563, 0.7476], ["O", 0.7142, 0.829, 0.9615], ["Y", 0.9726, 0.6358, 0.9344], ["O", 0.8462, 0.677, 0.6332], ["O", 0.5108, 0.2248, 0.7974], ["N", 0.673, 0.3322, 0.6329], ["N", 0.0613, 0.4854, 0.6866], ["Y", 0.3354, 0.6017, 0.9352], ["Y", 0.2606, 0.8706, 0.7088], ["Y", 0.2365, 0.7351, 0.7866], ["O", 0.1788, 0.3744, 0.958], ["Y", 0.0128, 0.8403, 0.7598], ["O", 0.7716, 0.6801, 0.7691], ["O", 0.5761, 0.648, 0.9076], ["O", 0.1252, 0.5697, 0.9138], ["Y", 0.3848, 0.5069, 0.6581], ["O", 0.681, 0.5298, 0.8591], ["Y", 0.8249, 0.9997, 0.6534], ["O", 0.3597, 0.1765, 0.9579], ["Nb", 0.3828, 0.1329, 0.8819], ["O", 0.9449, 0.9857, 0.7814], ["Y", 0.6789, 0.5407, 0.8078], ["N", 0.7185, 0.9434, 0.8869], ["O", 0.4748, 0.0081, 0.6276], ["Y", 0.9017, 0.4959, 0.7196], ["N", 0.4717, 0.3038, 0.9028], ["Y", 0.173, 0.5212, 0.873], ["O", 0.2898, 0.1352, 0.8481], ["O", 0.4407, 0.0367, 0.6878], ["Y", 0.6407, 0.9459, 0.9334], ["Y", 0.2215, 0.5622, 0.7248], ["O", 0.8988, 0.1811, 0.6271], ["O", 0.2565, 0.9964, 0.9062], ["Y", 0.5138, 0.8841, 0.8686], ["Y", 0.7605, 0.9494, 0.8092], ["O", 0.4957, 0.5315, 0.9577], ["O", 0.1777, 0.5823, 0.8231], ["N", 0.7522, 0.1561, 0.9577], ["N", 0.7634, 0.5694, 0.9611], ["Y", 0.6897, 0.515, 0.6602], ["O", 0.6429, 0.8441, 0.6316], ["N", 0.3806, 0.7688, 0.9635], ["N", 0.1793, 0.0026, 0.731], ["N", 0.1566, 0.7954, 0.6662], ["Y", 0.7342, 0.3573, 0.8685], ["Y", 0.6493, 0.1548, 0.7107], ["O", 0.7956, 0.4196, 0.8175], ["O", 0.0146, 0.1706, 0.9171], ["O", 0.0227, 0.0504, 0.68], ["O", 0.7261, 0.3589, 0.6894], ["Y", 0.3402, 0.9338, 0.9429], ["Y", 0.8453, 0.3134, 0.6545], ["N", 0.3344, 0.5914, 0.7694], ["O", 0.4036, 0.6378, 0.8622], ["N", 0.3248, 0.6669, 0.6357]]}, "structure_after_r2scan": {"lattice_angstrom": [[9.567, 5.524, 0.0], [-9.567, 5.524, 0.0], [0.0, 0.0, 47.524]], "sites_fractional": [["Ga", 0.9997, 0.5021, 0.5904], ["Ga", 0.1712, 0.8348, 0.5834], ["Ga", 0.9944, 0.9899, 0.5886], ["Ga", 0.1728, 0.3448, 0.5901], ["Ga", 0.336, 0.6666, 0.5955], ["Ga", 0.3339, 0.1647, 0.5867], ["Ga", 0.5049, 0.4984, 0.5915], ["Ga", 0.6612, 0.8296, 0.5924], ["Ga", 0.5026, 0.0006, 0.59], ["Ga", 0.6692, 0.332, 0.594], ["Ga", 0.8343, 0.665, 0.5941], ["Ga", 0.8421, 0.1677, 0.5894], ["N", 0.1707, 0.6664, 0.5778], ["N", 0.3367, 0.9992, 0.5745], ["N", 0.162, 0.1666, 0.5774], ["N", 0.3418, 0.5069, 0.5774], ["N", 0.4972, 0.8304, 0.5779], ["N", 0.5031, 0.3323, 0.5768], ["N", 0.6715, 0.6685, 0.5785], ["N", 0.8299, 0.9944, 0.5768], ["N", 0.6723, 0.1669, 0.5776], ["N", 0.8333, 0.5012, 0.578], ["N", 0.9998, 0.8265, 0.5765], ["N", 0.0048, 0.3394, 0.5764], ["Ga", 0.1679, 0.6643, 0.5357], ["Ga", 0.3355, 0.001, 0.534], ["Ga", 0.1655, 0.1674, 0.5359], ["Ga", 0.3355, 0.502, 0.5365], ["Ga", 0.4993, 0.8321, 0.5368], ["Ga", 0.5022, 0.3349, 0.536], ["Ga", 0.6676, 0.6674, 0.537], ["Ga", 0.8313, 0.9987, 0.5359], ["Ga", 0.6675, 0.1676, 0.5365], ["Ga", 0.8324, 0.5001, 0.5369], ["Ga", 0.9976, 0.8314, 0.535], ["Ga", 0.0006, 0.3341, 0.5356], ["N", 0.0, 0.5, 0.5223], ["N", 0.1667, 0.8333, 0.5223], ["N", 0.0, 0.0, 0.5223], ["N", 0.1667, 0.3333, 0.5223], ["N", 0.3333, 0.6667, 0.5223], ["N", 0.3333, 0.1667, 0.5223], ["N", 0.5, 0.5, 0.5223], ["N", 0.6667, 0.8333, 0.5223], ["N", 0.5, 0.0, 0.5223], ["N", 0.6667, 0.3333, 0.5223], ["N", 0.8333, 0.6667, 0.5223], ["N", 0.8333, 0.1667, 0.5223], ["Ga", 0.0, 0.5, 0.4811], ["Ga", 0.1667, 0.8333, 0.4811], ["Ga", 0.0, 0.0, 0.4811], ["Ga", 0.1667, 0.3333, 0.4811], ["Ga", 0.3333, 0.6667, 0.4811], ["Ga", 0.3333, 0.1667, 0.4811], ["Ga", 0.5, 0.5, 0.4811], ["Ga", 0.6667, 0.8333, 0.4811], ["Ga", 0.5, 0.0, 0.4811], ["Ga", 0.6667, 0.3333, 0.4811], ["Ga", 0.8333, 0.6667, 0.4811], ["Ga", 0.8333, 0.1667, 0.4811], ["N", 0.1667, 0.6667, 0.4676], ["N", 0.3333, 1.0, 0.4676], ["N", 0.1667, 0.1667, 0.4676], ["N", 0.3333, 0.5, 0.4676], ["N", 0.5, 0.8333, 0.4676], ["N", 0.5, 0.3333, 0.4676], ["N", 0.6667, 0.6667, 0.4676], ["N", 0.8333, 1.0, 0.4676], ["N", 0.6667, 0.1667, 0.4676], ["N", 0.8333, 0.5, 0.4676], ["N", 0.0, 0.8333, 0.4676], ["N", 1.0, 0.3333, 0.4676], ["Ga", 0.1667, 0.6667, 0.4264], ["Ga", 0.3333, 1.0, 0.4264], ["Ga", 0.1667, 0.1667, 0.4264], ["Ga", 0.3333, 0.5, 0.4264], ["Ga", 0.5, 0.8333, 0.4264], ["Ga", 0.5, 0.3333, 0.4264], ["Ga", 0.6667, 0.6667, 0.4264], ["Ga", 0.8333, 1.0, 0.4264], ["Ga", 0.6667, 0.1667, 0.4264], ["Ga", 0.8333, 0.5, 0.4264], ["Ga", 0.0, 0.8333, 0.4264], ["Ga", 1.0, 0.3333, 0.4264], ["N", 0.0, 0.5, 0.413], ["N", 0.1667, 0.8333, 0.413], ["N", 0.0, 0.0, 0.413], ["N", 0.1667, 0.3333, 0.413], ["N", 0.3333, 0.6667, 0.413], ["N", 0.3333, 0.1667, 0.413], ["N", 0.5, 0.5, 0.413], ["N", 0.6667, 0.8333, 0.413], ["N", 0.5, 0.0, 0.413], ["N", 0.6667, 0.3333, 0.413], ["N", 0.8333, 0.6667, 0.413], ["N", 0.8333, 0.1667, 0.413], ["Ga", 0.0, 0.5, 0.3718], ["Ga", 0.1667, 0.8333, 0.3718], ["Ga", 0.0, 0.0, 0.3718], ["Ga", 0.1667, 0.3333, 0.3718], ["Ga", 0.3333, 0.6667, 0.3718], ["Ga", 0.3333, 0.1667, 0.3718], ["Ga", 0.5, 0.5, 0.3718], ["Ga", 0.6667, 0.8333, 0.3718], ["Ga", 0.5, 0.0, 0.3718], ["Ga", 0.6667, 0.3333, 0.3718], ["Ga", 0.8333, 0.6667, 0.3718], ["Ga", 0.8333, 0.1667, 0.3718], ["N", 0.1667, 0.6667, 0.3583], ["N", 0.3333, 1.0, 0.3583], ["N", 0.1667, 0.1667, 0.3583], ["N", 0.3333, 0.5, 0.3583], ["N", 0.5, 0.8333, 0.3583], ["N", 0.5, 0.3333, 0.3583], ["N", 0.6667, 0.6667, 0.3583], ["N", 0.8333, 1.0, 0.3583], ["N", 0.6667, 0.1667, 0.3583], ["N", 0.8333, 0.5, 0.3583], ["N", 0.0, 0.8333, 0.3583], ["N", 1.0, 0.3333, 0.3583], ["H", 0.3333, 1.0, 0.3369], ["H", 0.1667, 0.1667, 0.3369], ["H", 0.3333, 0.5, 0.3369], ["H", 0.5, 0.8333, 0.3369], ["H", 0.6667, 0.6667, 0.3369], ["H", 0.6667, 0.1667, 0.3369], ["H", 0.8333, 0.5, 0.3369], ["H", 0.0, 0.8333, 0.3369], ["H", 1.0, 0.3333, 0.3369], ["Ga", 0.9961, 0.5011, 0.0005], ["Ga", 0.1611, 0.8305, 0.9994], ["Ga", 0.9984, 0.0025, 0.0056], ["Ga", 0.1668, 0.3423, 0.9974], ["Ga", 0.3316, 0.6758, 0.9997], ["Ga", 0.3375, 0.1688, 0.9975], ["Ga", 0.4959, 0.5042, 0.9984], ["Ga", 0.669, 0.8331, 0.0007], ["Ga", 0.5123, 0.0084, 0.9998], ["Ga", 0.6663, 0.3408, 0.9971], ["Ga", 0.8279, 0.6593, 0.0011], ["Ga", 0.8211, 0.1718, 0.9981], ["N", 0.1612, 0.6676, 0.0145], ["N", 0.3346, 0.9989, 0.0114], ["N", 0.1676, 0.171, 0.0109], ["N", 0.3309, 0.5046, 0.0126], ["N", 0.5072, 0.8396, 0.0137], ["N", 0.4929, 0.3388, 0.0132], ["N", 0.6644, 0.6668, 0.0136], ["N", 0.8319, 0.0055, 0.0122], ["N", 0.6657, 0.1713, 0.0156], ["N", 0.8327, 0.5004, 0.0152], ["N", 0.9953, 0.8335, 0.0133], ["N", 0.9961, 0.3304, 0.0118], ["Ga", 0.1657, 0.6659, 0.0547], ["Ga", 0.3345, 0.0, 0.0536], ["Ga", 0.1702, 0.1704, 0.0543], ["Ga", 0.3338, 0.501, 0.0537], ["Ga", 0.5008, 0.8345, 0.0544], ["Ga", 0.5004, 0.3348, 0.0536], ["Ga", 0.6655, 0.6656, 0.0546], ["Ga", 0.8307, 0.0012, 0.0549], ["Ga", 0.6665, 0.1679, 0.055], ["Ga", 0.8325, 0.4984, 0.0549], ["Ga", 0.9994, 0.8307, 0.0552], ["Ga", 0.9991, 0.3326, 0.0536], ["N", 0.0, 0.5, 0.0681], ["N", 0.1667, 0.8333, 0.0681], ["N", 0.0, 0.0, 0.0681], ["N", 0.1667, 0.3333, 0.0681], ["N", 0.3333, 0.6667, 0.0681], ["N", 0.3333, 0.1667, 0.0681], ["N", 0.5, 0.5, 0.0681], ["N", 0.6667, 0.8333, 0.0681], ["N", 0.5, 0.0, 0.0681], ["N", 0.6667, 0.3333, 0.0681], ["N", 0.8333, 0.6667, 0.0681], ["N", 0.8333, 0.1667, 0.0681], ["Ga", 0.0, 0.5, 0.1093], ["Ga", 0.1667, 0.8333, 0.1093], ["Ga", 0.0, 0.0, 0.1093], ["Ga", 0.1667, 0.3333, 0.1093], ["Ga", 0.3333, 0.6667, 0.1093], ["Ga", 0.3333, 0.1667, 0.1093], ["Ga", 0.5, 0.5, 0.1093], ["Ga", 0.6667, 0.8333, 0.1093], ["Ga", 0.5, 0.0, 0.1093], ["Ga", 0.6667, 0.3333, 0.1093], ["Ga", 0.8333, 0.6667, 0.1093], ["Ga", 0.8333, 0.1667, 0.1093], ["N", 0.1667, 0.6667, 0.1228], ["N", 0.3333, 1.0, 0.1228], ["N", 0.1667, 0.1667, 0.1228], ["N", 0.3333, 0.5, 0.1228], ["N", 0.5, 0.8333, 0.1228], ["N", 0.5, 0.3333, 0.1228], ["N", 0.6667, 0.6667, 0.1228], ["N", 0.8333, 1.0, 0.1228], ["N", 0.6667, 0.1667, 0.1228], ["N", 0.8333, 0.5, 0.1228], ["N", 0.0, 0.8333, 0.1228], ["N", 1.0, 0.3333, 0.1228], ["Ga", 0.1667, 0.6667, 0.164], ["Ga", 0.3333, 1.0, 0.164], ["Ga", 0.1667, 0.1667, 0.164], ["Ga", 0.3333, 0.5, 0.164], ["Ga", 0.5, 0.8333, 0.164], ["Ga", 0.5, 0.3333, 0.164], ["Ga", 0.6667, 0.6667, 0.164], ["Ga", 0.8333, 1.0, 0.164], ["Ga", 0.6667, 0.1667, 0.164], ["Ga", 0.8333, 0.5, 0.164], ["Ga", 0.0, 0.8333, 0.164], ["Ga", 1.0, 0.3333, 0.164], ["N", 0.0, 0.5, 0.1774], ["N", 0.1667, 0.8333, 0.1774], ["N", 0.0, 0.0, 0.1774], ["N", 0.1667, 0.3333, 0.1774], ["N", 0.3333, 0.6667, 0.1774], ["N", 0.3333, 0.1667, 0.1774], ["N", 0.5, 0.5, 0.1774], ["N", 0.6667, 0.8333, 0.1774], ["N", 0.5, 0.0, 0.1774], ["N", 0.6667, 0.3333, 0.1774], ["N", 0.8333, 0.6667, 0.1774], ["N", 0.8333, 0.1667, 0.1774], ["Ga", 0.0, 0.5, 0.2186], ["Ga", 0.1667, 0.8333, 0.2186], ["Ga", 0.0, 0.0, 0.2186], ["Ga", 0.1667, 0.3333, 0.2186], ["Ga", 0.3333, 0.6667, 0.2186], ["Ga", 0.3333, 0.1667, 0.2186], ["Ga", 0.5, 0.5, 0.2186], ["Ga", 0.6667, 0.8333, 0.2186], ["Ga", 0.5, 0.0, 0.2186], ["Ga", 0.6667, 0.3333, 0.2186], ["Ga", 0.8333, 0.6667, 0.2186], ["Ga", 0.8333, 0.1667, 0.2186], ["N", 0.1667, 0.6667, 0.2321], ["N", 0.3333, 1.0, 0.2321], ["N", 0.1667, 0.1667, 0.2321], ["N", 0.3333, 0.5, 0.2321], ["N", 0.5, 0.8333, 0.2321], ["N", 0.5, 0.3333, 0.2321], ["N", 0.6667, 0.6667, 0.2321], ["N", 0.8333, 1.0, 0.2321], ["N", 0.6667, 0.1667, 0.2321], ["N", 0.8333, 0.5, 0.2321], ["N", 0.0, 0.8333, 0.2321], ["N", 1.0, 0.3333, 0.2321], ["H", 0.3333, 1.0, 0.2535], ["H", 0.1667, 0.1667, 0.2535], ["H", 0.3333, 0.5, 0.2535], ["H", 0.5, 0.8333, 0.2535], ["H", 0.6667, 0.6667, 0.2535], ["H", 0.6667, 0.1667, 0.2535], ["H", 0.8333, 0.5, 0.2535], ["H", 0.0, 0.8333, 0.2535], ["H", 1.0, 0.3333, 0.2535], ["Y", 0.6415, 0.5503, 0.734], ["Y", 0.9581, 0.3369, 0.9321], ["O", 0.2473, 0.3791, 0.897], ["Y", 0.4719, 0.165, 0.6523], ["O", 0.4647, 0.8313, 0.9131], ["O", 0.9869, 0.9598, 0.6271], ["O", 0.7293, 0.4296, 0.752], ["O", 0.1388, 0.8236, 0.9607], ["N", 0.8197, 0.1314, 0.7958], ["O", 0.1337, 0.2645, 0.7964], ["Y", 0.7549, 0.7444, 0.8711], ["Y", 0.1568, 0.1627, 0.6414], ["O", 0.8443, 0.6498, 0.701], ["N", 0.1712, 0.3247, 0.739], ["Y", 0.9633, 0.1695, 0.76], ["O", 0.423, 0.4333, 0.809], ["Nb", 0.2977, 0.3958, 0.7719], ["Y", 0.4939, 0.8739, 0.6592], ["O", 0.3087, 0.1251, 0.624], ["N", 0.1176, 0.6752, 0.7447], ["O", 0.0082, 0.5097, 0.6297], ["O", 0.2057, 0.3627, 0.6285], ["Y", 0.4243, 0.6317, 0.8192], ["O", 0.5247, 0.4977, 0.6301], ["Y", 0.9763, 0.8145, 0.6667], ["Y", 0.3749, 0.1299, 0.7603], ["N", 0.9413, 0.305, 0.8638], ["O", 0.9334, 0.9567, 0.8404], ["N", 0.428, 0.8397, 0.8184], ["Y", 0.121, 0.0631, 0.8144], ["N", 0.7144, 0.0718, 0.6756], ["O", 0.9789, 0.4888, 0.9623], ["Y", 0.7066, 0.241, 0.7766], ["N", 0.5277, 0.0937, 0.866], ["O", 0.5252, 0.0763, 0.7498], ["Y", 0.189, 0.1737, 0.7088], ["O", 0.8529, 0.7272, 0.911], ["N", 0.5833, 0.0655, 0.9583], ["Y", 0.9678, 0.3398, 0.8185], ["O", 0.8484, 0.2647, 0.7391], ["Nb", 0.701, 0.6682, 0.9406], ["O", 0.3424, 0.71, 0.6938], ["Y", 0.2145, 0.2239, 0.931], ["O", 0.645, 0.7204, 0.8305], ["Y", 0.9316, 0.1031, 0.8752], ["Y", 0.4552, 0.4437, 0.8757], ["Y", 0.5992, 0.2701, 0.941], ["N", 0.2126, 0.9404, 0.7923], ["O", 0.5488, 0.5459, 0.6907], ["Y", 0.415, 0.0334, 0.8213], ["O", 0.7821, 0.3649, 0.9115], ["O", 0.323, 0.2668, 0.6735], ["Nb", 0.1522, 0.6163, 0.6577], ["O", 0.4345, 0.3605, 0.7516], ["O", 0.7138, 0.8306, 0.9598], ["Y", 0.9929, 0.6545, 0.9344], ["O", 0.8438, 0.6713, 0.6337], ["O", 0.5183, 0.2274, 0.7979], ["N", 0.6745, 0.3279, 0.6333], ["N", 0.0601, 0.4759, 0.6868], ["Y", 0.356, 0.596, 0.9316], ["Y", 0.2666, 0.8619, 0.709], ["Y", 0.2294, 0.7177, 0.7908], ["O", 0.176, 0.3605, 0.9576], ["Y", 0.0329, 0.8374, 0.7585], ["O", 0.7393, 0.6718, 0.7732], ["O", 0.5792, 0.6111, 0.9046], ["O", 0.1163, 0.557, 0.9115], ["Y", 0.3831, 0.4995, 0.6589], ["O", 0.6608, 0.4879, 0.855], ["Y", 0.8272, 0.996, 0.6526], ["O", 0.3492, 0.1693, 0.9587], ["Nb", 0.3701, 0.0977, 0.8823], ["O", 0.9612, 0.9779, 0.7777], ["Y", 0.6466, 0.4814, 0.8061], ["N", 0.7246, 0.9278, 0.8834], ["O", 0.476, 0.0, 0.6278], ["Y", 0.9017, 0.4924, 0.7205], ["N", 0.437, 0.2642, 0.9029], ["Y", 0.1615, 0.4966, 0.8723], ["O", 0.2767, 0.1028, 0.8483], ["O", 0.4461, 0.0263, 0.688], ["Y", 0.6907, 0.9667, 0.9297], ["Y", 0.2186, 0.5511, 0.7254], ["O", 0.8966, 0.178, 0.6269], ["O", 0.2586, 0.943, 0.9046], ["Y", 0.5117, 0.865, 0.8688], ["Y", 0.7755, 0.9098, 0.8051], ["O", 0.5095, 0.539, 0.9584], ["O", 0.1611, 0.5501, 0.8241], ["N", 0.744, 0.1554, 0.9584], ["N", 0.8008, 0.6133, 0.9617], ["Y", 0.6871, 0.5089, 0.6609], ["O", 0.6451, 0.8395, 0.6313], ["N", 0.3443, 0.7207, 0.9627], ["N", 0.1921, 0.9986, 0.7302], ["N", 0.1528, 0.7847, 0.6675], ["Y", 0.7313, 0.3274, 0.8663], ["Y", 0.6534, 0.1496, 0.7107], ["O", 0.7972, 0.3884, 0.8162], ["O", 0.9777, 0.1389, 0.9198], ["O", 0.0204, 0.038, 0.6802], ["O", 0.7251, 0.3527, 0.6898], ["Y", 0.3556, 0.9034, 0.9429], ["Y", 0.8489, 0.3098, 0.655], ["N", 0.3289, 0.5788, 0.7706], ["O", 0.3925, 0.6169, 0.8647], ["N", 0.3253, 0.6603, 0.6361]]}, "definitions": "The barrier for holes is the channel's valence edge less the insulator's, and that for electrons is the insulator's conduction edge less the channel's. By our own rule, the glass's valence edge passes over one filled level for every 20 anions, which in oxides usually puts it 0.2 to 0.7 eV under the highest, and with nitrogen can put it further. Its conduction edge passes over up to as many empty levels that are spread over fewer than ten atoms.", "run_times": ["r²SCAN and HSE06 on the channel's crystal (4 atoms): 11 s on 16 vCPUs (Intel Xeon).", "melt, quench and vibrations of the glass with PET-MAD, 6 runs (98 atoms): 1,819 to 2,368 s each on 4 vCPUs (AMD EPYC).", "r²SCAN relaxation of the glass in the DFT code, 6 runs (98 atoms): 148 to 951 s each on 16 vCPUs (Intel Xeon).", "levels of the glass in the DFT code, once with HSE06 and twice with dielectric-dependent PBE0, 6 runs (98 atoms): 269 to 568 s each on 16 vCPUs (Intel Xeon).", "melt and quench of the insulator on the channel with PET-MAD, 10 runs (276 atoms): 1,050 to 1,590 s each on 16 vCPUs (AMD EPYC).", "r²SCAN relaxation of the stack in the DFT code, 10 runs (366 atoms): 357 to 1,504 s each on 16 vCPUs (AMD EPYC, Intel Xeon)."]}